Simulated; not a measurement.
{"formula": "Pd9In2Bi", "space_group": "P4/mmm", "property": "relaxed structure and formation energy", "method": {"name": "r²SCAN", "program": "our DFT code", "known_error": "On alloys and other crystals with few anions or none in our tests, it missed measured formation enthalpies by 0.05 eV per atom and volumes by 1.5% on average. Its competing phases and elements may have used any of our builds. Put on one zero, their energies agreed within 0.13 meV per atom in nine of ten, but about one magnetic run in fifty ended in another state."}, "notes": ["A learned potential took the relaxation's first steps, and DFT finished it. No distortion of lower symmetry was looked for, except any that an order of spins or orbitals brings, so the crystal may be unstable against one.", "The values with spin–orbit coupling rest on a further run, with no atom moved. All the others leave it out. In our tests on six compounds, our DFT code and VASP differed by 0.01 eV per atom on average in the coupling's effect on the formation energy.", "The hull is built from a list of measured and predicted phases of these elements, in the same method. Most of those were relaxed by a learned potential and then loosely by DFT, which in a few left the potential's cell as it was.", "In our tests the cohesive energies of 22 transition metals missed by 0.4 eV per atom on average, and a compound carries its elements' errors in proportion.", "Without spin–orbit coupling, which lowers free atoms of Tl, Pb, Bi and Po, the cohesive energy is too high.", "The states at the Fermi level are averaged over about 0.1 eV.", "A label such as Pd1 counts that element's sites, in the structure's order.", "The formation energy is relative to fcc Pd (ferromagnetic in r²SCAN, unlike the real metal; the moments lower that metal by about 10 meV per Pd atom), tetragonal In and rhombohedral Bi.", "Our list of phases has no other structure of this formula, so none was compared."], "structure": {"cell": {"a": 4.022, "c": 12.141}, "sites": [["Pd", "1a", 0, 0, 0], ["Pd", "2e", 0, 0.5, 0.5], ["Pd", "2g", 0, 0, 0.334], ["Pd", "4i", 0, 0.5, 0.1718], ["In", "2h", 0.5, 0.5, 0.3384], ["Bi", "1c", 0.5, 0.5, 0]], "relaxed_in": "r²SCAN", "before_relaxation": {"source": "a calculated one from the Alexandria database", "space_group": "P4/mmm", "cell": {"a": 4.067, "c": 12.231}, "sites": [["Pd", "1a", 0, 0, 0], ["Pd", "2e", 0, 0.5, 0.5], ["Pd", "2g", 0, 0, 0.3339], ["Pd", "4i", 0, 0.5, 0.1714], ["In", "2h", 0.5, 0.5, 0.3388], ["Bi", "1c", 0.5, 0.5, 0]]}}, "values": {"formation_energy_eV_per_atom": -0.413, "energy_above_hull_meV_per_atom": 13, "cohesive_energy_eV_per_atom": 4.08, "band_gap_eV": 0.0, "states_at_fermi_level_per_eV_per_atom": 0.56, "unenhanced_sommerfeld_coefficient_mJ_per_K2_per_mol_of_atoms": 1.31, "density_g_per_cm3": 11.8, "volume_Å3_per_atom": 16.37, "magnetic_order": "none", "formation_energy_with_spin_orbit_eV_per_atom": -0.393, "band_gap_with_spin_orbit_eV": 0.0, "states_at_fermi_level_with_spin_orbit_per_eV_per_atom": 0.55, "dimensions_of_bonding": 3, "is_polar": false, "nearest_neighbours_Å": {"Pd–In": 2.81, "Pd–Pd": 2.82, "Pd–Bi": 2.84}, "neighbours": {"Pd1": "4 Bi at 2.84 Å and 8 Pd at 2.90 Å [cuboctahedron]", "Pd2": "4 In at 2.81 Å and 8 Pd (4 at 2.84 and 4 at 2.85 Å) [cuboctahedron]", "Pd3": "8 Pd (4 at 2.82 and 4 at 2.85 Å) and 4 In at 2.84 Å [cuboctahedron]", "Pd4": "8 Pd (2 at 2.82, 4 at 2.84 and 2 at 2.90 Å), 2 In at 2.85 Å and 2 Bi at 2.90 Å [cuboctahedron]", "In": "12 Pd (4 at 2.81, 4 at 2.84 and 4 at 2.85 Å) [cuboctahedron]", "Bi": "12 Pd (4 at 2.84 and 8 at 2.90 Å) [cuboctahedron]"}, "shortest_distances_of_other_pairs_Å": {"In–In": 3.92}, "lowest_mixture_of_other_formulas": [{"formula": "Pd6InBi", "space_group": "P4/mmm", "share_of_atoms": 0.667, "formation_energy_eV_per_atom": -0.388, "structure_is_from": "Alexandria"}, {"formula": "Pd3In", "space_group": "I4/mmm", "share_of_atoms": 0.333, "formation_energy_eV_per_atom": -0.503, "structure_is_from": "the Materials Project"}], "energy_above_that_mixture_meV_per_atom": 13}, "notes_on_the_results": {"notes": ["The relaxed crystal is itself among the listed phases, one from Alexandria.", "No lower state came from starting with parallel spins."]}, "run_times": {"relaxation_and_ground_state": ["The learned potential PET-MAD, first guess at the structure, which DFT may not use (12 atoms): 13 s on 4 vCPUs (Intel Xeon).", "Our DFT code, r²SCAN single point, 5 runs (12 atoms): from 10 s (144 k-points, light settings) to 21 s (432 k-points) on 4 vCPUs (AMD EPYC), summing to 77 s.", "Our DFT code, r²SCAN relaxation (12 atoms, 243 k-points, 6 steps): 8 s on 16 vCPUs (AMD EPYC).", "Our DFT code, r²SCAN single point with band energies (12 atoms, 256 k-points, bands at 115 k-points): 10 s on 16 vCPUs (AMD EPYC).", "Our DFT code, r²SCAN single point with density of states (12 atoms, 147 k-points, 1,176-point k-mesh for the density of states): 14 s on 16 vCPUs (AMD EPYC).", "Our DFT code, r²SCAN+SOC single point with density of states (12 atoms, 147 k-points, 1,176-point k-mesh for the density of states): 34 s on 16 vCPUs (AMD EPYC).", "Together these used 24 vCPU-minutes."]}}